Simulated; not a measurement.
{"formula": "Hf3Al2", "space_group": "P4_2/mnm", "property": "plasma frequency and Fermi velocity", "method": {"name": "r²SCAN", "program": "The DFT code and BoltzTraP2 26.3.1", "known_error": "In our tests on 28 metals, its plasma frequencies missed the measured ones by 13% in the median and were mostly too high, most of all in the magnets Fe and FeSn, at 1.7 and 2.6 times the measured."}, "notes": ["BoltzTraP2 interpolated the bands from 900 irreducible k-points. The sums over the Fermi surface are at 300 K, without spin–orbit coupling. The plasma frequency is Drude's, unscreened. All electrons are taken to have one mean free path λ, which isn't calculated. Correlations that make electrons heavier are left out."], "structure": {"cell": {"a": 7.545, "c": 6.878}, "sites": [["Hf", "4d", 0, 0.5, 0.25], ["Hf", "4f", 0.1545, 0.1545, 0], ["Hf", "4g", 0.2978, 0.7022, 0], ["Al", "8j", 0.3787, 0.3787, 0.2099]], "relaxed_in": "r²SCAN", "starting_structure": "a calculated one from the Materials Project"}, "values": {"plasma_frequency_eV": 2.59, "rms_fermi_velocity_1e5_m_per_s": 2.34, "resistivity_times_mean_free_path_1e-16_ohm_m2": 18.8, "lowest_plasma_frequency_eV": 2.22, "highest_plasma_frequency_eV": 3.2, "resistivity_times_mean_free_path_along_best_axis_1e-16_ohm_m2": 13.9, "resistivity_times_mean_free_path_along_worst_axis_1e-16_ohm_m2": 22.8}, "ground_state": {"method": "r²SCAN", "program": "dft", "energy_above_hull_meV_per_atom": 37, "magnetic_order": "none"}, "notes_on_the_results": {"notes": ["The plasma frequency is 2.22 eV in the ab plane and 3.20 along c, with a root mean square of 2.59. On their own k-mesh, these sums have 0.92 states per eV and atom at the Fermi level.", "The resistivity times λ is 22.8 × 10⁻¹⁶ Ω m² in the ab plane and 13.9 along c, with a harmonic mean of 18.8."]}, "run_times": {"this_property": ["r²SCAN single point with band energies, 9 runs (20 atoms, 108 k-points): from 18 s (bands at 30 k-points) to 2.2 min (bands at 900 k-points) on 16 vCPUs (AMD EPYC), summing to 9.1 min.", "BoltzTraP2, band interpolation and Boltzmann transport, 5 runs (20 atoms, 14 bands): from 6 s (64 irreducible k-points) to 14 s (900 irreducible k-points) on 4 vCPUs (Intel Xeon), summing to 45 s.", "Together these used 2.5 vCPU-hours."]}}